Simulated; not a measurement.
{"material": "amorphous As₃₁Sb₂₆S₂₅Se₁₈", "family": "infrared chalcogenide glasses", "design": {"base": "S", "second": "As", "second_percent": 31, "third": "Se", "third_percent": 18, "fourth": "Sb", "fourth_percent": 26}, "nominal_atomic_percent": {"As": 31.0, "S": 25.0, "Sb": 26.0, "Se": 18.0}, "method": "One cell of this glass, which learned potentials quenched from the melt and DFT then relaxed. One cell's values scatter about the glass's. The melts were cooled under a load, which was chosen to bring six trial glasses near their measured densities. So fast a quench leaves more disorder than a real glass has, and the composition may really crystallise or unmix. VASP then calculated the cells in r²SCAN+rVV10 at one k-point, without spin. A cell counts as relaxed if no force is over 0.15 eV/Å. A learned potential proposes how the ions follow a strain or a field, and directions in which it slides are pinned. That can leave one cell's modulus a fifth too high. The moduli are Voigt's averages, an upper bound. Neighbours are counted within 0.4 Å of the sum of their covalent radii but not across four-membered rings, and their means are over the atoms. The mean bond length averages each kind of bond's median. The formation energy is from the elements' crystals and molecules, whose runs had their own cutoff and k-meshes, with no correction. The electrons' responses are plain r²SCAN's. The spectrum is of independent electrons on a finer mesh, with the empty bands raised by HSE06's shift. Tauc's line is fitted where α is 100,000 to 400,000 per cm. The index is at 1550 nm, from that spectrum alone. The index leaves out the defects' absorption, below the Tauc gap or under 0.25 eV in r²SCAN. A nearly gapless cell's index can be a fifth from the others'.", "check_against_measurements": {"summary": "Against measurements on chalcogenide films and glasses, this method's mean error, and its root-mean-square error in a change, were: density 3% low and 4% (32 cases, and 1 with no value); Young's modulus 14% low and 20% (32 cases); index 7% high and 11% (18 cases); dielectric constant κ 4% high and 24% (8 cases, and 2 with no value); Tauc gap 22% low and 29% (27 cases). Over amorphous materials of all sorts, they were 1% high and 2% for 50 bond lengths, and 1% high and 13% for 53 coordination numbers. Between like materials the Tauc gap did no better than predicting no change. There were too few cases to judge dielectric constant κ. No formation energy or thermal conductivity was compared.", "properties": {"density": {"bar": "met", "least_change_taken_as_resolved": "10%"}, "Young's modulus": {"bar": "missed, with an error in a change of 20%, against a bar of 13% and 44% for predicting no change", "least_change_taken_as_resolved": "22%"}, "refractive index": {"bar": "missed, with an error in a change of 11%, against a bar of 3.5% and 22% for predicting no change", "least_change_taken_as_resolved": "13%"}, "mean bond length": {"bar": "missed, with an error in a change of 2.7% among films, against a bar of 2% and 22% for predicting no change", "least_change_taken_as_resolved": "4%"}, "mean coordination number": {"bar": "missed, with an error in a change of 13% (15% among films), against a bar of 10% and 69% for predicting no change", "least_change_taken_as_resolved": "17%"}}, "failed": {"Tauc gap, between like materials": "an error in a change of 29%, against a bar of 9% and 24% for predicting no change"}}, "atoms_in_the_cell": {"As": 30, "S": 25, "Sb": 26, "Se": 18}, "density_g_per_cm3": 4.678, "youngs_modulus_gpa": 27.12, "mean_coordination": 2.626, "mean_bond_length_angstrom": 2.525, "formation_energy_ev_per_atom": -0.07, "refractive_index": 3.455, "tauc_gap_ev": 0.994, "bulk_modulus_gpa": 18.98, "shear_modulus_gpa": 10.746, "hse06_gap_between_levels_at_gamma_ev": 0.588, "failures": ["It gave no response to a field. Its gap in r²SCAN is under 0.25 eV, which is too narrow for a finite field."], "structure_from_the_learned_potential": {"cubic_cell_side_angstrom": 14.037, "positions_angstrom": {"As": [[12.077, 11.161, 13.515], [1.815, 10.628, 4.131], [7.408, 5.787, 6.846], [3.941, 10.93, 2.899], [11.947, 2.633, 10.92], [5.062, 2.436, 3.877], [2.939, 12.01, 13.459], [2.068, 12.679, 5.424], [13.006, 5.877, 11.174], [1.169, 3.233, 9.989], [0.06, 1.451, 11.287], [2.376, 6.582, 10.323], [11.662, 12.817, 11.741], [9.002, 9.913, 0.565], [5.354, 11.48, 12.978], [0.963, 0.128, 3.807], [10.093, 4.931, 13.908], [13.041, 4.247, 9.297], [13.035, 0.195, 5.316], [10.602, 1.399, 13.246], [9.386, 13.36, 12.714], [1.187, 4.907, 11.8], [14.024, 12.436, 6.713], [0.201, 7.727, 10.094], [0.598, 9.182, 12.057], [13.97, 2.236, 6.503], [0.721, 12.148, 2.374], [3.025, 12.87, 1.71], [10.151, 12.121, 0.695], [0.69, 13.79, 8.671]], "S": [[12.109, 10.385, 9.052], [0.783, 12.253, 10.276], [8.982, 2.918, 13.778], [9.355, 4.218, 9.469], [1.01, 7.559, 13.582], [12.011, 7.805, 1.369], [4.891, 7.887, 8.04], [6.055, 5.12, 10.485], [9.283, 13.915, 3.768], [11.167, 7.034, 8.223], [11.448, 10.924, 3.518], [4.252, 12.037, 9.27], [3.371, 9.318, 1.404], [1.954, 5.783, 8.254], [11.364, 6.485, 4.838], [9.656, 2.048, 6.684], [2.152, 1.932, 6.448], [3.597, 5.234, 5.22], [4.049, 4.017, 13.049], [6.479, 1.427, 11.504], [13.014, 3.245, 0.704], [2.739, 9.593, 11.37], [13.942, 13.962, 0.336], [4.795, 5.928, 2.02], [13.671, 8.779, 6.429]], "Sb": [[10.197, 8.899, 2.788], [2.92, 4.632, 1.066], [7.202, 7.551, 8.908], [6.349, 9.508, 5.723], [3.675, 7.248, 3.772], [7.743, 1.003, 5.356], [4.806, 12.839, 6.474], [8.684, 1.866, 8.952], [12.365, 4.905, 3.194], [10.674, 8.984, 12.743], [8.302, 4.328, 3.531], [9.975, 4.797, 7.174], [10.207, 11.763, 9.774], [4.333, 5.485, 7.528], [12.05, 1.122, 1.514], [0.983, 2.06, 13.705], [5.229, 1.299, 13.658], [9.679, 11.886, 5.059], [6.459, 5.477, 12.892], [13.112, 6.387, 6.617], [4.989, 2.866, 10.182], [2.277, 10.628, 9.178], [0.256, 8.743, 1.606], [5.784, 9.282, 0.5], [3.319, 0.414, 8.381], [11.336, 9.278, 7.034]], "Se": [[6.351, 13.037, 0.46], [11.346, 1.0, 9.36], [1.104, 6.844, 3.225], [8.883, 10.022, 11.122], [3.208, 2.356, 2.359], [7.425, 7.245, 4.948], [8.69, 5.994, 1.595], [0.227, 3.78, 4.612], [5.197, 0.004, 4.046], [10.556, 3.017, 3.486], [7.49, 13.175, 7.109], [7.693, 10.742, 3.83], [6.878, 2.572, 2.231], [7.915, 9.812, 7.751], [9.05, 6.26, 12.25], [3.138, 0.168, 12.451], [6.141, 2.569, 7.912], [5.433, 7.831, 12.433]]}}, "structure_relaxed_by_dft": {"cubic_cell_side_angstrom": 13.943, "positions_angstrom": {"As": [[12.002, 11.199, 13.367], [1.825, 10.72, 4.259], [7.227, 5.726, 6.864], [3.916, 10.934, 2.935], [11.81, 2.396, 11.048], [5.044, 2.499, 3.964], [2.948, 11.795, 13.432], [2.022, 12.944, 5.205], [12.852, 5.833, 11.228], [1.036, 3.134, 9.927], [0.058, 1.286, 11.248], [2.247, 6.449, 10.193], [11.601, 12.78, 11.485], [8.938, 9.832, 0.355], [5.385, 11.356, 12.965], [0.508, 0.489, 3.594], [10.146, 4.949, 13.831], [12.738, 4.144, 9.411], [12.86, 0.488, 5.491], [10.584, 1.403, 13.248], [9.33, 13.369, 12.414], [1.116, 4.794, 11.766], [0.06, 12.494, 6.572], [0.091, 7.628, 9.995], [0.591, 9.147, 11.897], [0.19, 2.366, 6.695], [0.676, 12.198, 2.4], [3.003, 12.884, 1.709], [9.975, 12.089, 0.561], [0.874, 13.683, 8.599]], "S": [[12.037, 10.288, 8.784], [0.894, 12.065, 10.126], [8.996, 2.957, 13.634], [9.231, 3.999, 9.638], [0.995, 7.561, 13.456], [11.956, 7.746, 1.337], [4.669, 7.861, 7.871], [5.976, 5.12, 10.415], [9.207, 13.843, 3.685], [10.769, 7.024, 8.408], [11.38, 10.915, 3.369], [4.374, 11.795, 9.06], [3.334, 9.316, 1.439], [1.763, 5.651, 8.114], [11.057, 6.353, 4.897], [9.638, 1.895, 6.72], [2.354, 1.973, 6.439], [3.614, 5.258, 5.071], [4.039, 3.882, 12.999], [6.493, 1.508, 11.572], [13.163, 3.068, 0.921], [2.763, 9.402, 11.178], [13.845, 13.652, 0.209], [4.797, 6.011, 1.93], [13.498, 8.393, 6.33]], "Sb": [[10.104, 8.885, 2.645], [2.901, 4.697, 1.046], [6.974, 7.59, 8.853], [6.235, 9.362, 5.567], [3.648, 7.336, 3.662], [7.72, 1.057, 5.292], [4.819, 12.65, 6.25], [8.58, 1.696, 8.939], [12.234, 4.948, 3.228], [10.696, 8.985, 12.43], [8.396, 4.262, 3.589], [9.797, 4.804, 7.37], [10.168, 11.705, 9.501], [4.191, 5.432, 7.406], [12.212, 0.962, 1.701], [1.145, 1.829, 13.646], [5.163, 1.228, 13.674], [9.623, 11.8, 4.96], [6.454, 5.42, 12.808], [12.851, 6.049, 6.709], [4.954, 2.837, 10.181], [2.344, 10.442, 8.968], [0.255, 8.802, 1.531], [5.843, 9.169, 0.586], [3.525, 0.26, 8.306], [11.151, 9.001, 6.889]], "Se": [[6.406, 12.904, 0.535], [11.364, 0.958, 9.244], [1.097, 6.899, 3.15], [8.817, 10.056, 10.943], [3.085, 2.554, 2.566], [7.499, 7.131, 4.938], [8.754, 5.935, 1.636], [0.248, 4.156, 4.918], [5.242, 0.042, 3.931], [10.646, 2.871, 3.541], [7.376, 13.084, 7.008], [7.593, 10.708, 3.742], [6.783, 2.711, 2.24], [7.747, 9.771, 7.625], [9.037, 6.342, 12.238], [3.191, 0.018, 12.313], [6.177, 2.591, 7.901], [5.441, 7.781, 12.402]]}}, "run_times": ["melt and quench on a learned NEP in LAMMPS, and an anneal on PET-MAD-S 1.6, 6 runs (99 to 101 atoms): 1,180 to 1,741 s each on 4 vCPUs (AMD EPYC).", "r²SCAN+rVV10 relaxation in VASP, 6 runs (99 to 101 atoms): 546 to 2,107 s each on 16 vCPUs (AMD EPYC).", "r²SCAN response to a field in VASP, 3 runs (99 to 101 atoms): 2,038 to 9,328 s each on 16 vCPUs (AMD EPYC, Intel Xeon).", "r²SCAN+rVV10 force constants in VASP, with no result: 247 s on 16 vCPUs (AMD EPYC).", "r²SCAN+rVV10 elastic constants in VASP, with no result: 228 s on 16 vCPUs (AMD EPYC).", "HSE06 levels in VASP, 4 runs (99 to 101 atoms): 142 to 198 s each on 16 vCPUs (AMD EPYC).", "r²SCAN optical spectrum in VASP, 4 runs (99 to 101 atoms): 413 to 1,101 s each on 16 vCPUs (AMD EPYC, Intel Xeon).", "r²SCAN+rVV10 elastic constants in VASP, 5 runs (99 to 101 atoms): 720 to 1,251 s each on 16 vCPUs (AMD EPYC, Intel Xeon).", "r²SCAN response to a field in VASP, with no result: 101 s on 16 vCPUs (AMD EPYC).", "r²SCAN+rVV10 force constants in VASP (101 atoms): 829 s on 16 vCPUs (AMD EPYC)."]}